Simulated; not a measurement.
{"formula": "C4H7NO2S", "space_group": "P2_12_12_1", "property": "effective masses", "method": {"name": "r²SCAN+rVV10 without spin–orbit coupling or phonons, as the bare bands' conductivity masses, averaged over each edge's carriers at 300 K", "program": "The DFT code and BoltzTraP2 26.3.1"}, "notes": ["A carrier's mass is the harmonic mean over directions.", "The distance to the next band is the least at one k-point, among the states within 0.1 eV of the edge.", "Values are capped at 50 mₑ. A heavier mass is only rough, and the interpolation's noise can make it far too light.", "Coordinates of k are in the reciprocal axes of the conventional cell.", "The remaining notes are on the crystal's structure and ground state.", "In a crystal of molecules, the gap in r²SCAN+rVV10 was typically 35 to 45% narrower than by G₀W₀ in our tests."], "structure": {"cell": {"a": 5.618, "b": 9.655, "c": 9.793}, "sites": [["C", "4a", 0.0852, -0.0048, 0.3183], ["C", "4a", 0.0894, 0.5541, 0.416], ["C", "4a", 0.1319, 0.0102, 0.166], ["C", "4a", 0.1265, 0.8099, 0.7794], ["H", "4a", 0.0262, 0.3605, 0.6727], ["H", "4a", 0.0171, 0.9299, 0.6139], ["H", "4a", 0.0919, 0.4546, 0.1612], ["H", "4a", 0.0901, 0.7011, 0.7606], ["H", "4a", 0.1959, 0.9129, 0.1222], ["H", "4a", 0.2188, 0.9289, 0.3665], ["H", "4a", 0.2335, 0.8116, 0.5762], ["O", "4a", 0.0657, 0.6498, 0.5006], ["O", "4a", 0.2253, 0.5151, 0.8917], ["N", "4a", 0.1774, 0.8829, 0.6481], ["S", "4a", 0.1102, 0.171, 0.3827]], "relaxed_in": "r²SCAN+rVV10", "starting_structure": "a measured one from the Crystallography Open Database"}, "values": {"electron_mass_mₑ": 5.8, "electron_masses_by_direction_mₑ": {"along c": 4.9, "along b": 5.5, "along a": 7.7}, "electron_density_of_states_mass_mₑ": 5.3, "effective_density_of_conduction_states_at_300_K_per_cm3": 3.1e+20, "conduction_bottom_at": "Γ", "distance_to_the_next_conduction_band_eV": 0.0, "hole_mass_mₑ": 5.7, "hole_masses_by_direction_mₑ": {"along a": 3.0, "along c": 5.7, "along b": "over 50"}, "hole_density_of_states_mass_mₑ": 9.5, "effective_density_of_valence_states_at_300_K_per_cm3": 7.3e+20, "valence_top_at": "zone-boundary point k = (0.5, 0.5, 0)", "distance_to_the_next_valence_band_eV": 0.0}, "ground_state": {"method": "r²SCAN+rVV10", "program": "dft", "energy_above_hull_meV_per_atom": 159, "magnetic_order": "none"}, "notes_on_the_results": {"notes": ["Holes, whose edge lies at the zone-boundary point k = (0.5, 0.5, 0): 2.95 mₑ along a, 5.67 along c and 68 along b, with a harmonic mean of 5.66. Their density-of-states mass, with all bands and valleys, is 9.48 mₑ. Two bands meet at the edge, to within 5 meV.", "The remaining notes are on the crystal's structure and ground state.", "Its volume ends 5% smaller than in the measured structure from which it began. The calculation leaves out thermal and zero-point expansion."], "on_the_method": {"known_error": "We have no test on crystals of molecules or on bands as narrow as its electrons' and holes', whose masses depend strongly on the functional, and whose real carriers often hop as small polarons."}}, "run_times": {"this_property": ["r²SCAN+rVV10 single point with band energies, 7 runs (60 atoms, 16 k-points): from 8 s (bands at 4 k-points) to 1.8 min (bands at 320 k-points) on 16 vCPUs, summing to 5.1 min.", "BoltzTraP2, band interpolation and Boltzmann transport (60 atoms, 10 bands, 344 irreducible k-points): 10 s on 4 vCPUs (Intel Xeon).", "Together these used 82 vCPU-minutes."]}}